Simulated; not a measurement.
{"formula": "GaP", "space_group": "P6_3mc", "property": "Seebeck coefficient against doping and temperature", "of": {"carriers": "electrons"}, "method": {"name": "Boltzmann equation at a constant relaxation time, on r²SCAN's bands with spin–orbit coupling", "program": "The DFT code and BoltzTraP2 26.3.1"}, "notes": ["BoltzTraP2 interpolated the bands from 395 k-points that symmetry leaves distinct, and misses further points near the edges by about 1 meV.", "Each mass is that of one parabolic band with as many electrons and the same conductivity or Seebeck coefficient.", "The values without an axis are for grains of all orientations side by side.", "While one sign of carrier conducts, the coefficient depends on how the relaxation time changes with energy, and not on its length. The second set of values has scattering in proportion to the density of states, which in doped crystals missed measurements by more, nearly always falling short, and sometimes had the wrong sign.", "Doping only moves the Fermi level in the static crystal's bands, which is crude at 10²¹ per cm³. Phonon drag and polarons are left out, and whether the crystal can be so doped or so heated isn't calculated.", "The remaining notes are on the crystal's structure and ground state.", "The gap in r²SCAN is typically 20 to 30% too narrow, by our tests."], "caution": "Some of these results are doubtful; see the notes after them.", "structure": {"cell": {"a": 3.844, "c": 6.334}, "sites": [["Ga", "2b", "1/3", "2/3", 0], ["P", "2b", "1/3", "2/3", 0.3739]], "relaxed_in": "r²SCAN", "starting_structure": "a calculated one from the Open Quantum Materials Database"}, "values": {"net_doping_per_cm3": [1e+18, 1e+19, 1e+20, 1e+21], "seebeck_coefficient_microvolt_per_K": {"300 K": [-607, -412, -228, -75], "600 K": [-703, -505, -309, -126], "900 K": [-748, -550, -353, -162]}, "seebeck_coefficient_with_scattering_by_density_of_states_microvolt_per_K": {"300 K": [-408, -221, -105, -60], "600 K": [-595, -399, -224, -104], "900 K": [-683, -485, -295, -136]}, "seebeck_coefficient_by_axis_microvolt_per_K": {"a": {"300 K": [-606, -411, -231, -80], "600 K": [-708, -510, -315, -131], "900 K": [-754, -556, -358, -167]}, "c": {"300 K": [-611, -413, -219, -58], "600 K": [-685, -487, -290, -107], "900 K": [-729, -530, -333, -145]}}, "conductivity_over_relaxation_time_1e18_per_ohm_m_s": {"300 K": [0.094, 0.93, 9.0, 81], "600 K": [0.085, 0.84, 8.4, 78], "900 K": [0.08, 0.8, 7.9, 76]}, "conductivity_over_relaxation_time_by_axis_1e18_per_ohm_m_s": {"a": {"300 K": [0.1, 1.0, 9.8, 94], "600 K": [0.096, 0.96, 9.5, 93], "900 K": [0.093, 0.93, 9.3, 91]}, "c": {"300 K": [0.074, 0.75, 7.4, 55], "600 K": [0.062, 0.62, 6.1, 50], "900 K": [0.053, 0.53, 5.3, 46]}}, "undoped_seebeck_coefficient_microvolt_per_K": {"900 K": -426}, "undoped_seebeck_coefficient_with_scattering_by_density_of_states_microvolt_per_K": {"900 K": 279}, "undoped_seebeck_coefficient_by_axis_microvolt_per_K": {"a": {"900 K": -464}, "c": {"900 K": -308}}, "undoped_conductivity_over_relaxation_time_1e18_per_ohm_m_s": {"900 K": 0.0004}, "undoped_conductivity_over_relaxation_time_by_axis_1e18_per_ohm_m_s": {"a": {"900 K": 0.00045}, "c": {"900 K": 0.00029}}, "undoped_carriers_of_each_sign_per_cm3": {"900 K": 3300000000000000.0}, "fermi_level_above_the_conduction_band_bottom_eV": {"300 K": [-0.08, -0.03, 0.04, 0.16], "600 K": [-0.26, -0.14, -0.02, 0.15], "900 K": [-0.46, -0.28, -0.1, 0.12]}, "conductivity_mass_in_electron_masses": {"300 K": [0.3, 0.3, 0.31, 0.35], "600 K": [0.33, 0.33, 0.34, 0.36], "900 K": [0.35, 0.35, 0.35, 0.37]}, "seebeck_mass_in_electron_masses": {"300 K": [2.4, 2.5, 2.6, 2.6], "600 K": [2.5, 2.5, 2.5, 2.4], "900 K": [2.4, 2.4, 2.4, 2.3]}, "highest_power_factor_over_relaxation_time_1e10_W_per_m_K2_s": {"300 K": 57, "600 K": 130, "900 K": 200}, "doping_at_that_power_factor_per_cm3": {"300 K": 3e+20, "600 K": 7e+20, "900 K": 1e+21}, "seebeck_coefficient_at_that_power_factor_microvolt_per_K": {"300 K": -139, "600 K": -158, "900 K": -162}, "gap_of_these_bands_eV": 1.7}, "ground_state": {"method": "r²SCAN", "program": "dft", "energy_above_hull_meV_per_atom": 10, "magnetic_order": "none"}, "notes_on_the_results": {"notes": ["The bands have a gap of 1.70 eV, against a gap of 1.73 eV without spin–orbit coupling.", "Within 0.3 eV of their bottom, the conduction bands have minima at Γ (one valley), at a point near k = (0.43, 0, 0.35) (12 valleys, 0.04 eV higher), at M (3 valleys, 0.05 eV higher), at L (3 valleys, with one spin, 0.25 eV higher) and further off at other points. Here k is in the reciprocal axes of the conventional cell. Valleys with a barrier of under 15 meV between them count as one. Where the coupling parts the spins, a valley that is named for a point may lie beside it.", "The undoped values hang on the gap, and the coefficient above all on the assumption that electrons and holes have the same relaxation time. At 900 K the two sets disagree even in its sign, so the bands alone don't settle it. At 900 K they hold only for a perfect crystal, since a real one's defects can outnumber so few carriers. At 900 K the coefficient can be tens of μV/K off, since the sums count no state over 18 kT from the Fermi level. At 300 and 600 K the gap is too wide for the sums to give them.", "The highest power factor is sought among the dopings of 10¹⁷ to 10²¹ per cm³ that give the coefficient the carriers' own sign, and leave the Fermi level within 0.5 eV of the gap. At 900 K it is still rising at one of those limits.", "The remaining notes are on the crystal's structure and ground state.", "The crystal lies 10 meV per atom above another structure of this formula, a measured one (COD 9008846) in space group F-43m."], "on_the_method": {"known_error": "In our only tests with gaps over 1 eV in r²SCAN, on three oxides and TiCoSb, whose gaps reach 2.2 eV, it fell short of all 14 measured coefficients, typically by a third."}}, "run_times": {"this_property": ["r²SCAN+SOC single point with band energies (4 atoms, 144 k-points, bands at 56 k-points): 18 s on 4 vCPUs (AMD EPYC).", "r²SCAN+SOC single point with band energies, 2 runs (4 atoms, 144 k-points): 9 s (bands at 130 k-points) and 9 s (bands at 241 k-points) on 16 vCPUs.", "BoltzTraP2, band interpolation and Boltzmann transport (4 atoms, 12 bands, 395 irreducible k-points): 10 s on 4 vCPUs (AMD EPYC).", "BoltzTraP2, band interpolation and search for valleys (4 atoms, 12 bands, 395 irreducible k-points): 8 s on 4 vCPUs (AMD EPYC).", "Together these used 7.2 vCPU-minutes."]}}